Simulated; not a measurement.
{"formula": "Sc6InS4", "space_group": "Cmcm", "property": "surface energy and work function", "of": {"face": "(1 3 0)", "termination": "half a plane of In, with Sc at 0.16 Å beneath it as cut"}, "method": {"name": "r²SCAN on a slab", "program": "dft", "known_error": "In our r²SCAN tests, work functions were 0.2 eV too low on average and up to 0.7 (37 faces of 16 crystals), and five elements' mean surface energies within 21% of measurement; compounds' are untested."}, "notes": ["The surface stress is rough: in our test on one face of a metal, it went from 0.8 to 1.9 N/m with the mesh and the thickness.", "The cut leaves half of one plane on each side, and a face that ends in a whole plane can have very different values.", "The slab is bare and stoichiometric. A learned potential (PET-OMat) chose its cut and starting positions, from which r²SCAN relaxed it. A reconstruction may have been missed, and no other thickness was tried."], "values": {"surface_energy_J_per_m2": 0.83, "work_function_eV": 3.18, "tensile_surface_stress_averaged_over_directions_N_per_m": 1.5, "outer_atoms_move_out_from_slab_middle_A": {"In": -0.03}}, "structure": {"cell": {"a": 3.685, "b": 12.318, "c": 18.866}, "sites": [["Sc", "4a", 0, 0, 0], ["Sc", "4c", 0, 0.1438, 0.25], ["Sc", "8f", 0, 0.2731, 0.5849], ["Sc", "8f", 0, 0.4599, 0.1586], ["In", "4c", 0, 0.8305, 0.25], ["S", "8f", 0, 0.0915, 0.1214], ["S", "8f", 0, 0.3617, 0.0403]], "relaxed_in": "r²SCAN", "starting_structure": "a guess, made by putting other elements into another crystal's structure, and relaxing or resizing it with learned potentials", "slab": {"atoms": 88, "thickness_A": 11.0, "surface_cell": {"a": 8.28, "b": 18.87, "gamma": 90.0}}}, "ground_state": {"method": "r²SCAN", "program": "dft", "energy_above_hull_meV_per_atom": 0, "magnetic_order": "none"}, "notes_on_the_results": {"notes": ["The cut breaks 17.9 Sc–Sc (3.39 to 3.68 Å), 10.2 Sc–S (2.55 to 2.62 Å) and 3.8 Sc–In (2.95 to 2.98 Å) bonds per nm², for the two new faces together."]}, "run_times": {"this_property": ["The learned potential PET-OMat, first guess at the structure, which DFT may not use (22 atoms): 8 s on 4 vCPUs (AMD EPYC).", "The learned potential PET-OMat, screening and relaxations of candidate slabs, 4 runs: from 10 s (at most 112 atoms) to 6.3 min (at most 112 atoms, 13 faces) on 16 vCPUs (AMD EPYC), summing to 9.3 min.", "r²SCAN relaxation in a fixed cell, 4 runs (cell with vacuum): from 56 s (44 atoms, 30 k-points, 5 steps) to 2.3 min (88 atoms, 10 k-points, 5 steps) on 16 vCPUs (AMD EPYC), summing to 6.6 min.", "r²SCAN single point, 8 runs: from 48 s (22 atoms, 504 k-points) to 2.1 min (44 atoms, 288 k-points) on 16 vCPUs (AMD EPYC), summing to 12 min.", "Together these used 7.4 vCPU-hours.", "These runs were for 4 cuts of its faces together."]}}